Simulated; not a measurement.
{"formula": "ThNp3S4", "space_group": "Cmmm", "property": "band gap", "method": {"name": "HSE06, without phonons or spin–orbit coupling", "program": "dft", "known_error": "In our tests HSE06 left no gap in two magnets that are measured to have one of about 1 eV or more."}, "notes": ["The calculation keeps the crystal's symmetry, so it could miss a gap that needs orbitals or charges to order, or atoms to pair.", "The remaining notes are on the crystal's structure and ground state.", "A partly filled 5f shell has several states in r²SCAN, and a calculation can end in one that is up to 0.1 eV per atom above the lowest, with another gap and another ranking of the magnetic orders. In our tests, r²SCAN's volumes for metals with moments on uranium, plutonium or americium ran from 6% too small to 15% too large.", "The ground state's moments on neptunium are the spins alone, without the orbital moments that spin–orbit coupling brings. The real moments on neptunium, and their order, may be quite different, and in many such metals they vanish.", "DFT can miss strong correlation in the 5f bands of neptunium, so the real states at the Fermi level may be quite different.", "r²SCAN can give a metal moments that are too large, or that the real one lacks, and can choose the wrong order."], "caution": "The crystal's structure or ground state is in some doubt; see the notes after the results.", "values": {"band_gap_eV": 0.0}, "structure": {"cell": {"a": 8.025, "b": 11.32, "c": 3.993}, "sites": [["Th", "2a", 0, 0, 0], ["Np", "2b", 0.5, 0, 0], ["Np", "4f", 0.25, 0.25, 0.5], ["S", "4h", 0.2544, 0, 0.5], ["S", "4i", 0, 0.2522, 0]], "relaxed_in": "r²SCAN", "starting_structure": "a calculated one from the Alexandria database"}, "ground_state": {"method": "r²SCAN", "program": "dft", "energy_above_hull_meV_per_atom": 0, "band_gap_eV": 0.0, "band_gap_with_spin_orbit_eV": 0.0, "magnetic_order": "ferrimagnetic", "kind_of_order_is_decided_in_this_method": false}, "notes_on_the_results": {"notes": ["Neither spin has a gap at the Fermi level in HSE06.", "The remaining notes are on the crystal's structure and ground state.", "The magnetic order is undecided, since the lowest states are too close to rank with confidence.", "In its magnetic order, a distortion strains the crystal by up to 0.3%, which is averaged out in the structure that is given."]}, "run_times": {"this_property": ["HSE06 single point with band energies, 2 runs (8 atoms, 80 k-points, bands at 14 k-points, spin-polarised): 14 to 28 min each on 16 vCPUs (Intel Xeon).", "PBEsol+U single point, 3 runs (8 atoms, 18 k-points, spin-polarised): 16 to 36 s each on 4 vCPUs (Intel Xeon), summing to 77 s.", "PBEsol+U search for the lowest filling of the orbitals (8 atoms, 18 k-points, spin-polarised, light settings): 59 s on 4 vCPUs (Intel Xeon).", "HSE06 single point with band energies, with its SCF unconverged, 4 runs (8 atoms, 80 k-points, bands at 14 k-points, spin-polarised): 2.6 to 4.0 min each on 16 vCPUs (Intel Xeon), summing to 14 min.", "Together these used 15 vCPU-hours."]}}